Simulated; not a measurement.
{"formula": "La2Rh3PdSb4", "space_group": "P-4m2", "property": "Mössbauer parameters", "of": {"nucleus": "121Sb"}, "method": {"name": "r²SCAN", "program": "dft", "known_error": "In our tests its isomer shifts missed 16 measured ones by 0.5 mm/s on average, and its quadrupole couplings missed 83 measured ones of various elements, three of them Sb's, by 10% in the median."}, "notes": ["The parameters are for atoms at rest. Velocities are for the γ ray of 37.13 keV. The coupling is eQVzz, for the ground level's tabulated quadrupole moment Q of −543 mb (Stone, IAEA, INDC(NDS)-0833, 2021). A site's number counts its element's sites in the structure's order.", "The isomer shift is against InSb, from the density at the nucleus by a straight line that is fitted to the measured shifts of 16 sites. In our tests that line put InSb itself at +0.47 mm/s, and not at zero. How well it ranks similar crystals hasn't been tested.", "Spin–orbit coupling is left out, which can move the gradients at and beside Sb. In our tests it moved some heavy elements' by next to nothing, and Bi's in Bi₂Se₃ by over half.", "Where the asymmetry is near 1, the signs and Vzz's axis say little."], "values": {"sites": {"Sb1": {"isomer_shift_mm_per_s": 1.51, "quadrupole_coupling_mm_per_s": 6.47, "Vzz_1e21_V_per_m2": -14.8, "asymmetry": 0, "Vzz_axis": "along c"}, "Sb2": {"isomer_shift_mm_per_s": 1.45, "quadrupole_coupling_mm_per_s": 6.58, "Vzz_1e21_V_per_m2": -15.0, "asymmetry": 0, "Vzz_axis": "along c"}, "Sb3": {"isomer_shift_mm_per_s": 1.95, "quadrupole_coupling_mm_per_s": -1.16, "Vzz_1e21_V_per_m2": 2.64, "asymmetry": 0.86, "Vzz_axis": "at right angles to c"}}, "mean_isomer_shift_mm_per_s": 1.71}, "structure": {"cell": {"a": 4.622, "c": 10.321}, "sites": [["La", "2g", 0, 0.5, 0.2472], ["Rh", "1a", 0, 0, 0], ["Rh", "2g", 0, 0.5, 0.6176], ["Pd", "1b", 0.5, 0.5, 0], ["Sb", "1c", 0.5, 0.5, 0.5], ["Sb", "1d", 0, 0, 0.5], ["Sb", "2g", 0, 0.5, 0.8691]], "relaxed_in": "r²SCAN", "starting_structure": "a calculated one from the Alexandria database"}, "ground_state": {"method": "r²SCAN", "program": "dft", "energy_above_hull_meV_per_atom": 11, "magnetic_order": "none"}, "notes_on_the_results": {"notes": ["By Löwdin's projections, Sb1's valence shell holds 1.52 s and 3.36 p electrons, of which the p orbital along the axis of Vzz holds 1.25 electrons, and the two across it 1.06 each on average; Sb2's valence shell holds 1.53 s and 3.36 p electrons, of which the p orbital along the axis of Vzz holds 1.25 electrons, and the two across it 1.06 each on average; Sb3's valence shell holds 1.51 s and 3.51 p electrons, of which the p orbital along the axis of Vzz holds 1.19 electrons, and the two across it 1.16 each on average. These counts move charge from anions to cations, so they compare only between sites with like neighbours, and to about 0.03 electron. In our tests an imbalance of under 0.2 electron followed the gradient poorly. In a few test crystals an s electron was worth about −19 mm/s of shift, and a p electron +1."]}, "run_times": {"this_property": ["r²SCAN single point with electric field gradients, 2 runs (10 atoms): 23 s (968 k-points) and 27 s (1,800 k-points) on 16 vCPUs (AMD EPYC).", "r²SCAN single point (10 atoms, 384 k-points): 44 s on 4 vCPUs (AMD EPYC).", "Together these used 16 vCPU-minutes."]}}